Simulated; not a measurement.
{"formula": "C10H8Br2CdCl2N2", "space_group": "P2_1/c", "property": "effective masses", "method": {"name": "r²SCAN+rVV10 without spin–orbit coupling or phonons, as the bare bands' conductivity masses, averaged over each edge's carriers at 300 K", "program": "The DFT code and BoltzTraP2 26.3.1"}, "notes": ["A carrier's mass is the harmonic mean over directions.", "The distance to the next band is the least at one k-point, among the states within 0.1 eV of the edge.", "Values are capped at 50 mₑ. A heavier mass is only rough, and the interpolation's noise can make it far too light.", "Coordinates of k are in the reciprocal axes of the conventional cell.", "The remaining notes are on the crystal's structure and ground state.", "The gap in r²SCAN+rVV10 is typically 20 to 30% too narrow, by our tests."], "caution": "Some of these results are doubtful; see the notes after them.", "structure": {"cell": {"a": 3.867, "b": 14.541, "c": 11.764, "beta": 89.39}, "sites": [["N", "4e", 0.0118, 0.1604, 0.9532], ["H", "4e", -0.0017, 0.0808, 0.377], ["H", "4e", 0.2349, 0.6979, 0.2563], ["H", "4e", 0.2141, 0.636, 0.7017], ["H", "4e", 0.2411, 0.1971, 0.1045], ["Cd", "2a", 0, 0, 0], ["C", "4e", 0.0025, 0.1533, 0.398], ["C", "4e", 0.1251, 0.7189, 0.1761], ["C", "4e", 0.1153, 0.689, 0.646], ["C", "4e", 0.1363, 0.2227, 0.0255], ["C", "4e", 0.1358, 0.184, 0.5003], ["Br", "4e", 0.5033, 0.5306, 0.3358], ["Cl", "4e", 0.3006, 0.1074, 0.5983]], "relaxed_in": "r²SCAN+rVV10", "starting_structure": "a measured one from the Crystallography Open Database"}, "values": {"electron_mass_mₑ": 6.2, "electron_masses_by_direction_mₑ": {"at 28° from a": 3.9, "at 11° from [10−1]": 4.7, "along b": "over 50"}, "electron_density_of_states_mass_mₑ": 7.0, "effective_density_of_conduction_states_at_300_K_per_cm3": 4.6e+20, "conduction_bottom_at": "zone-boundary point k = (0.5, 0, 0)", "distance_to_the_next_conduction_band_eV": 0.0, "hole_mass_mₑ": 1.2, "hole_masses_by_direction_mₑ": {"along a": 0.41, "along b": "over 50", "along c": "over 50"}, "hole_density_of_states_mass_mₑ": 4.8, "effective_density_of_valence_states_at_300_K_per_cm3": 2.7e+20, "valence_top_at": "Γ", "distance_to_the_next_valence_band_eV": 0.0}, "ground_state": {"method": "r²SCAN+rVV10", "program": "dft", "energy_above_hull_meV_per_atom": 297, "magnetic_order": "none"}, "notes_on_the_results": {"notes": ["Electrons, whose edge lies at the zone-boundary point k = (0.5, 0, 0): 3.93 mₑ at 28° from a, 4.69 at 11° from [10−1] and 56 along b, with a harmonic mean of 6.18. Their density-of-states mass, with all bands and valleys, is 7.00 mₑ. At the edge's own wavevector, the next band lies 0.01 eV higher. Among the states within 0.1 eV of the edge, that vertical distance falls to zero.", "Holes, whose edge lies at Γ: 0.41 mₑ along a, 140 along b and 160 along c, with a harmonic mean of 1.23. Their density-of-states mass, with all bands and valleys, is 4.82 mₑ. At the edge's own wavevector, the next band lies 0.02 eV lower. Among the states within 0.1 eV of the edge, that vertical distance falls to zero.", "With spin–orbit coupling the valence top is at the zone-boundary point k = (0, 0.5, 0.5), so the holes' masses may differ from these."], "on_the_method": {"known_error": "We have no test on bands as narrow as its electrons', whose masses depend strongly on the functional, and whose real carriers often hop as small polarons, while in our tests the holes' masses of nine semiconductors were 13% off HSE06's."}}, "run_times": {"this_property": ["r²SCAN+rVV10 single point with band energies, 6 runs (50 atoms, 20 k-points): from 7 s (bands at 1 k-point) to 72 s (bands at 320 k-points) on 16 vCPUs (AMD EPYC), summing to 3.6 min.", "BoltzTraP2, band interpolation and Boltzmann transport (50 atoms, 6 bands, 464 irreducible k-points): 4 s on 4 vCPUs (AMD EPYC).", "Together these used 59 vCPU-minutes."]}}